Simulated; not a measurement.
{"formula": "Mg4AuSn", "space_group": "R-3m", "property": "electric field gradients and quadrupole couplings", "method": {"name": "r²SCAN", "program": "dft", "known_error": "These runs use's own PAW data, which differ from the ground state's."}, "notes": ["The gradients are for atoms at rest. Vzz is the tensor's principal value of largest size. A coupling is the size of eQVzz/h, for the isotope's tabulated quadrupole moment Q (Stone, IAEA, INDC(NDS)-0833, 2021). A site's number counts its element's sites in the structure's order.", "Spin–orbit coupling is left out, which can move the gradients at and beside Au and Sn. In our tests it moved some heavy elements' by next to nothing, and Bi's in Bi₂Se₃ by over half."], "caution": "Some of these results are doubtful; see the notes after them.", "structure": {"cell": {"a": 4.648, "c": 22.868}, "sites": [["Mg", "6c", 0, 0, 0.1196], ["Mg", "6c", 0, 0, 0.3697], ["Au", "3a", 0, 0, 0], ["Sn", "3b", 0, 0, 0.5]], "relaxed_in": "r²SCAN", "starting_structure": "a calculated one from the Alexandria database"}, "values": {"sites": {"Mg1": {"Vzz_1e21_V_per_m2": -0.24, "asymmetry": 0.0, "isotope": "25Mg", "quadrupole_coupling_size_MHz": 1.14, "highest_NQR_line_MHz": 0.341}, "Mg2": {"Vzz_1e21_V_per_m2": 0.3, "asymmetry": 0.0, "isotope": "25Mg", "quadrupole_coupling_size_MHz": 1.45, "highest_NQR_line_MHz": 0.434}, "Au": {"Vzz_1e21_V_per_m2": -4.41, "asymmetry": 0.0, "Vzz_axis": "along c (towards a neighbouring Mg)", "isotope": "197Au", "quadrupole_coupling_size_MHz": 58.3, "highest_NQR_line_MHz": 29.1}, "Sn": {"Vzz_1e21_V_per_m2": 12.0, "asymmetry": 0.0}}}, "ground_state": {"method": "r²SCAN", "program": "dft", "energy_above_hull_meV_per_atom": 61, "magnetic_order": "none"}, "notes_on_the_results": {"notes": ["At Au, a coarser mesh of k-points changes the gradient by 12%.", "By Löwdin's projections in the DFT code, Au's d orbitals hold 9.85 electrons, and dxy + dx²−y² − (dxz + dyz)/2 − dz² is 0.00, with z along the axis of Vzz. These counts move charge from anions to cations, so they compare only between sites with like neighbours, and to about 0.03 electron. A positive imbalance makes Vzz more positive, but uneven p orbitals, which aren't counted, often outweigh it.", "The gradient at Au is less sure than the known error says. Those of linear gold(I) were 11 to 38% too small, and those of square-planar gold(III) up to 1.9 mm/s off, most of all where the measured one is near zero.", "At Mg1, Mg2 and Sn, a coarser mesh of k-points may change the gradient by up to a quarter, or by 0.04 × 10²¹ V/m² where it is small.", "The remaining notes are on the crystal's structure and ground state.", "Another structure of this formula, one from Alexandria in space group Pnma, lies 19 meV per atom below the crystal."]}, "run_times": {"this_property": ["r²SCAN single point with electric field gradients (6 atoms, 2,916 k-points): 66 s on 4 vCPUs (Intel Xeon).", "r²SCAN single point with electric field gradients on a coarser k-mesh as a check (6 atoms, 1,372 k-points): 15 s on 4 vCPUs (Intel Xeon).", "r²SCAN single point (6 atoms, 784 k-points): 20 s on 4 vCPUs (Intel Xeon).", "Together these used 6.7 vCPU-minutes."]}}